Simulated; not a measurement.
{"formula": "BiGaGeO5", "space_group": "C2/c", "property": "refractive index and optical absorption", "method": {"name": "r²SCAN by independent particles, moved to HSE06's gap, without excitons, local fields, phonons or spin–orbit coupling", "program": "dft", "known_error": "In our tests on 54 crystals with direct gaps over 1.2 eV, it missed the refractive index measured below the gap by 3% on average, while Abbe numbers were about a quarter too high, and absorption near the edge was often only half the measured."}, "notes": ["If p, d or f levels of Bi form a band edge, spin–orbit coupling mixes them, which can brighten a weak or forbidden transition, though not one that parity forbids, and can shrink the spread between polarisations.", "The onsets share the error of HSE06's gap. In our tests on 56 compounds of Tl, Pb or Bi, HSE06 without spin–orbit coupling missed the measured gap by 0.5 eV on average, and was usually too wide.", "Coordinates of k are in the reciprocal axes of the conventional cell.", "The remaining notes are on the crystal's structure and ground state.", "With spin–orbit coupling a gap in r²SCAN is usually too narrow, so it needn't be nearer the real one than the gap without."], "caution": "Some of these results are doubtful; see the notes after them.", "values": {"refractive_index_at_long_wavelengths": 2.1, "electronic_permittivity": 4.41, "refractive_index_at_589_nm": 2.16, "refractive_index_at_589_nm_by_polarisation": {"at 11° from a": 2.12, "along b": 2.17, "at 33° from c": 2.18}, "birefringence_at_long_wavelengths": 0.053, "birefringence_at_589_nm": 0.053, "abbe_number": 26, "onset_of_direct_absorption_at_1_per_μm_eV": 4.25, "onset_above_band_gap_eV": 0.43, "onset_of_direct_absorption_at_10_per_μm_eV": 4.58, "direct_absorption_at_589_nm_per_μm": 0, "efficiency_of_an_ideal_solar_cell_0.5_μm_thick_by_direct_absorption_percent": 0.0}, "structure": {"cell": {"a": 6.681, "b": 9.073, "c": 6.985, "beta": 112.54}, "sites": [["Bi", "4e", 0, 0.3136, 0.25], ["Ga", "4a", 0, 0, 0], ["Ge", "4e", 0, 0.6758, 0.25], ["O", "4e", 0, 0.076, 0.25], ["O", "8f", 0.1097, 0.2107, 0.6069], ["O", "8f", 0.192, 0.4332, 0.9364]], "relaxed_in": "r²SCAN", "starting_structure": "a calculated one from the Alexandria database"}, "ground_state": {"method": "r²SCAN", "program": "dft", "energy_above_hull_meV_per_atom": 39, "magnetic_order": "none"}, "notes_on_the_results": {"notes": ["Every transition is moved up by 0.74 eV, which makes the least direct gap 3.84 eV, as in HSE06. The band gap in HSE06 is 3.82 eV, and without phonons nothing is absorbed between the two.", "The transition across r²SCAN's least direct gap, at a point near k = (0.14, 0, −0.17), is weak: its Kane energy 2|p|²/m is 0.03 eV, as a mean over polarisations. The first transition at that point whose mean Kane energy is 1 eV or more lies 1.88 eV higher.", "Direct absorption that is under 1 per μm, but can still matter in a thick piece, begins at the least direct gap of 3.84 eV.", "Some polarisation reaches 1 per μm at 4.10 eV, and at 4.39 eV all of them do, a spread of 0.28 eV. The first polarisation lies along b and the last at 39° from c, 90° apart.", "Up to 11 eV, the mean ε₂, smoothed, has a peak of 7.2 at 7.5 eV.", "Spin–orbit coupling, which is left out, narrows the least direct gap by 0.42 eV, and may move the onsets by as much.", "The remaining notes are on the crystal's structure and ground state.", "Without spin–orbit coupling, a wide gap in r²SCAN of an oxide of Bi is typically within about 10% of the measured edge of absorption."]}, "run_times": {"this_property": ["HSE06 single point with band energies (16 atoms, 30 k-points, bands at 6 k-points): 23 s on 16 vCPUs (AMD EPYC).", "r²SCAN single point with independent-particle optics, 2 runs (16 atoms, 84 k-points): 18 s (1 k-point for the optics, 25 empty bands) and 4.5 min (45 empty bands) on 4 vCPUs (AMD EPYC).", "Together these used 25 vCPU-minutes."]}}